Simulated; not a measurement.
{"material": "amorphous Ta₇₂Zr₂₈ oxide", "family": "amorphous high-κ oxides", "design": {"base": "Ta", "second": "Zr", "second_percent": 28, "third": null, "third_percent": 0, "fourth": null, "fourth_percent": 0, "nitrogen": 0}, "nominal_atomic_percent": {"O": 70.24, "Ta": 21.43, "Zr": 8.33}, "method": "One cell of this glass, which learned potentials quenched from the melt and DFT then relaxed. One cell's values scatter about the glass's. Springs kept the hot anions from pairing. So fast a quench leaves more disorder than a real glass has, and the composition may really crystallise or unmix. VASP then calculated the cells in r²SCAN+rVV10 at one k-point, without spin. A cell counts as relaxed if no force is over 0.15 eV/Å. A learned potential proposes how the ions follow a strain or a field, and directions in which it slides are pinned. That can leave one cell's modulus a fifth too high. The moduli are Voigt's averages, an upper bound. Neighbours are counted within 1.32 times the cation's usual distance to its three nearest anions, and their means are over the cations. The mean bond length averages each kind of bond's median. The formation energy is from the elements' crystals and molecules, whose runs had their own cutoff and k-meshes, with no correction. The electrons' responses are plain r²SCAN's. The spectrum is of independent electrons on a finer mesh, with the empty bands raised by HSE06's shift. Tauc's line is fitted where α is 30,000 to 200,000 per cm, and no gap is given where it ends well below the cells' lowest transitions. The index is at 633 nm, from ε∞ in a finite field, with that spectrum's dispersion.", "check_against_measurements": {"summary": "Against measurements on dense films and bulk glasses of oxides and oxynitrides, this method's mean error, and its root-mean-square error in a change, were: density 1% low and 5% (45 cases); Young's modulus 18% low and 21% (29 cases); index 1% high and 3% (34 cases); dielectric constant κ 3% low and 37% (76 cases); Tauc gap 13% low and 23% (31 cases, and 1 with no value). Over amorphous materials of all sorts, they were 1% high and 2% for 50 bond lengths, and 1% high and 13% for 53 coordination numbers. No formation energy or thermal conductivity was compared.", "properties": {"density": {"bar": "met", "least_change_taken_as_resolved": "12%"}, "Young's modulus": {"bar": "missed, with an error in a change of 21% (23% among films), against a bar of 11% and 64% for predicting no change", "least_change_taken_as_resolved": "26%"}, "refractive index": {"bar": "missed, with an error in a change of 4.1% among films, against a bar of 3.5% and 19% for predicting no change", "least_change_taken_as_resolved": "7%"}, "dielectric constant κ": {"bar": "missed, with an error in a change of 37% (45% among films), against a bar of 15% and 90% for predicting no change", "least_change_taken_as_resolved": "57%"}, "Tauc gap": {"bar": "missed, with an error in a change of 23%, against a bar of 9% and 39% for predicting no change", "least_change_taken_as_resolved": "26%"}, "mean bond length": {"bar": "missed, with an error in a change of 2.7% among films, against a bar of 2% and 22% for predicting no change", "least_change_taken_as_resolved": "4%"}, "mean coordination number": {"bar": "missed, with an error in a change of 13% (15% among films), against a bar of 10% and 69% for predicting no change", "least_change_taken_as_resolved": "17%"}}}, "atoms_in_the_cell": {"O": 71, "Ta": 22, "Zr": 8}, "density_g_per_cm3": 6.893, "youngs_modulus_gpa": 80.785, "mean_coordination": 5.567, "mean_bond_length_angstrom": 1.991, "formation_energy_ev_per_atom": -3.16, "static_dielectric_constant": 18.298, "refractive_index": 2.093, "tauc_gap_ev": 4.932, "bulk_modulus_gpa": 70.206, "shear_modulus_gpa": 30.876, "electronic_dielectric_constant": 4.211, "hse06_gap_between_levels_at_gamma_ev": 4.804, "failures": [], "structure_from_the_learned_potential": {"cubic_cell_side_angstrom": 11.403, "positions_angstrom": {"O": [[3.132, 5.186, 2.267], [4.891, 4.253, 0.578], [2.507, 2.48, 3.891], [4.709, 1.694, 5.138], [6.143, 2.289, 10.484], [10.571, 8.487, 8.487], [9.112, 9.163, 2.361], [6.885, 0.839, 6.244], [9.037, 9.988, 9.839], [2.469, 11.254, 3.0], [1.768, 1.831, 9.421], [2.598, 8.494, 4.163], [0.98, 7.343, 6.462], [7.328, 4.569, 0.098], [3.918, 3.687, 6.305], [8.794, 6.534, 8.638], [4.627, 9.699, 9.436], [6.751, 5.568, 2.376], [11.099, 11.146, 2.609], [7.269, 7.482, 4.011], [9.973, 6.419, 11.348], [9.254, 2.254, 4.825], [7.348, 7.62, 0.893], [6.963, 8.22, 9.639], [3.916, 4.892, 9.862], [0.684, 10.227, 7.414], [9.466, 3.68, 7.601], [1.717, 6.96, 0.232], [10.836, 1.473, 7.208], [10.944, 7.449, 3.887], [5.381, 4.009, 3.713], [7.342, 10.232, 4.154], [8.219, 1.135, 8.646], [10.643, 1.378, 10.143], [0.546, 8.801, 1.635], [1.918, 5.611, 4.966], [3.347, 9.376, 1.036], [0.764, 6.572, 9.092], [5.518, 1.851, 1.884], [7.938, 0.695, 0.164], [7.903, 3.028, 2.368], [10.872, 9.832, 4.913], [1.699, 1.915, 1.089], [6.967, 4.812, 8.91], [9.757, 6.088, 6.303], [4.502, 10.708, 4.214], [1.887, 8.837, 9.705], [7.021, 3.253, 6.791], [4.401, 7.025, 0.011], [3.935, 0.587, 11.093], [6.895, 6.012, 6.361], [1.507, 3.976, 7.922], [10.822, 4.204, 9.93], [10.909, 4.55, 4.4], [6.127, 10.073, 0.841], [9.209, 11.247, 6.243], [1.177, 10.761, 11.233], [8.125, 8.996, 7.053], [0.984, 0.751, 4.959], [1.687, 4.585, 11.253], [5.1, 8.495, 2.791], [4.886, 0.712, 7.882], [4.853, 3.231, 8.47], [4.554, 6.162, 4.805], [9.354, 5.274, 2.263], [5.689, 9.772, 6.638], [10.74, 2.653, 2.521], [3.46, 6.171, 7.46], [8.032, 4.655, 4.549], [3.002, 8.801, 7.215], [3.019, 11.304, 6.394]], "Ta": [[7.422, 10.459, 5.937], [5.4, 2.233, 6.822], [8.623, 8.425, 8.728], [6.209, 3.679, 2.033], [0.224, 5.711, 10.621], [9.034, 0.449, 10.114], [6.557, 5.829, 4.434], [5.778, 4.03, 10.111], [10.774, 9.333, 3.051], [0.968, 8.365, 8.117], [9.431, 3.612, 3.514], [11.236, 6.201, 5.198], [8.313, 5.949, 0.928], [3.599, 9.549, 3.05], [3.271, 5.509, 0.425], [2.131, 0.946, 11.005], [4.249, 10.275, 7.66], [1.763, 8.924, 0.217], [3.172, 0.679, 4.709], [11.223, 11.228, 6.144], [3.289, 4.446, 8.002], [8.234, 5.192, 7.422]], "Zr": [[0.034, 2.723, 8.729], [7.079, 8.884, 2.551], [8.72, 1.954, 6.716], [5.539, 8.6, 10.937], [3.038, 7.208, 5.744], [0.787, 1.389, 2.823], [3.327, 4.351, 4.149], [5.876, 0.716, 0.375]]}}, "structure_relaxed_by_dft": {"cubic_cell_side_angstrom": 11.209, "positions_angstrom": {"O": [[3.007, 5.07, 2.287], [4.754, 4.212, 0.575], [2.464, 2.37, 3.747], [4.733, 1.601, 4.971], [6.004, 2.276, 10.187], [10.501, 8.338, 8.77], [9.099, 8.819, 2.202], [6.806, 0.747, 6.293], [8.82, 9.942, 9.726], [2.476, 11.077, 2.863], [1.872, 2.435, 9.092], [2.61, 8.264, 4.178], [0.958, 7.25, 6.371], [7.178, 4.463, 0.057], [3.582, 3.381, 6.223], [8.749, 6.362, 8.506], [4.741, 9.672, 9.417], [6.612, 5.43, 2.332], [10.861, 10.94, 2.521], [7.162, 7.401, 3.911], [9.658, 6.541, 11.148], [9.149, 2.055, 4.656], [7.102, 7.511, 0.89], [6.837, 7.988, 9.533], [3.594, 4.682, 9.772], [0.693, 10.016, 7.403], [9.327, 3.656, 7.352], [1.516, 6.918, 0.259], [10.73, 1.463, 7.022], [10.874, 7.201, 3.724], [5.3, 3.848, 3.679], [7.361, 10.137, 4.099], [8.398, 1.356, 8.616], [10.862, 1.345, 10.016], [1.171, 8.831, 1.989], [1.903, 5.486, 4.918], [3.521, 9.373, 0.805], [0.849, 6.342, 8.945], [5.283, 1.733, 1.687], [7.775, 0.831, 0.137], [7.733, 2.888, 2.342], [10.697, 9.585, 4.841], [1.652, 1.916, 0.976], [6.763, 4.833, 8.71], [9.562, 6.059, 6.146], [4.407, 10.386, 4.128], [2.144, 8.62, 9.51], [6.872, 3.212, 6.65], [4.174, 6.892, 0.014], [3.588, 0.72, 10.615], [6.714, 6.063, 6.256], [1.076, 4.116, 7.37], [10.406, 4.203, 9.817], [10.761, 4.341, 4.39], [6.148, 10.003, 0.842], [9.106, 10.998, 6.262], [1.087, 10.554, 10.936], [8.11, 8.756, 7.022], [1.019, 0.659, 4.834], [1.385, 4.516, 0.05], [5.02, 8.334, 2.569], [4.86, 0.705, 7.852], [4.693, 3.242, 8.274], [4.504, 5.989, 4.742], [9.216, 5.145, 2.197], [5.624, 9.537, 6.586], [10.552, 2.621, 2.316], [3.318, 5.859, 7.407], [7.931, 4.553, 4.572], [3.042, 8.585, 7.158], [3.0, 11.117, 6.356]], "Ta": [[7.355, 10.188, 5.913], [5.268, 2.18, 6.715], [8.521, 8.232, 8.745], [6.039, 3.499, 1.974], [0.065, 5.697, 10.502], [9.059, 0.543, 10.089], [6.453, 5.742, 4.337], [5.571, 4.022, 9.894], [10.729, 9.1, 3.007], [1.0, 8.144, 8.08], [9.295, 3.501, 3.419], [11.106, 6.032, 5.122], [8.085, 5.853, 0.93], [3.451, 9.303, 2.908], [3.059, 5.387, 0.446], [1.774, 1.138, 10.563], [4.214, 10.084, 7.642], [1.867, 8.874, 0.167], [3.159, 0.613, 4.615], [11.087, 11.0, 6.085], [2.897, 4.16, 7.922], [8.053, 5.153, 7.214]], "Zr": [[11.076, 2.912, 8.435], [7.035, 8.881, 2.51], [8.584, 1.898, 6.544], [5.452, 8.405, 10.931], [3.054, 7.041, 5.739], [0.78, 1.352, 2.729], [3.252, 4.199, 4.118], [5.576, 0.655, 0.106]]}}, "run_times": ["melt and quench on the learned potential PET-MAD-S 1.6 (with VASP's single points, to correct its pressure), 6 runs (101 to 104 atoms): 5,235 to 8,235 s each on 4 vCPUs (AMD EPYC).", "r²SCAN+rVV10 relaxation in VASP, 6 runs (101 to 104 atoms): 386 to 1,974 s each on 16 vCPUs (AMD EPYC, Intel Xeon).", "r²SCAN response to a field in VASP, 4 runs (101 to 104 atoms): 1,410 to 3,928 s each on 16 vCPUs (AMD EPYC, Intel Xeon).", "r²SCAN+rVV10 force constants in VASP, 4 runs (101 to 104 atoms): 585 to 1,125 s each on 16 vCPUs (AMD EPYC, Intel Xeon).", "r²SCAN+rVV10 elastic constants in VASP, 6 runs (101 to 104 atoms): 1,216 to 1,996 s each on 16 vCPUs (AMD EPYC, Intel Xeon).", "HSE06 levels in VASP, 4 runs (101 to 104 atoms): 369 to 467 s each on 16 vCPUs (AMD EPYC).", "r²SCAN optical spectrum in VASP, 4 runs (101 to 104 atoms): 696 to 1,322 s each on 16 vCPUs (AMD EPYC, Intel Xeon)."]}